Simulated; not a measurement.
{"formula": "Tl2CdSnTe4", "space_group": "I-42m", "property": "Seebeck coefficient against doping and temperature", "of": {"carriers": "holes"}, "method": {"name": "Boltzmann equation at a constant relaxation time, on r²SCAN's bands with spin–orbit coupling and without rVV10", "program": "The DFT code and BoltzTraP2 26.3.1", "known_error": "In our tests on 18 doped crystals with gaps under 1 eV in r²SCAN, it missed 76 measured coefficients by 24 μV/K in the median, and nine in ten by under 100."}, "notes": ["BoltzTraP2 interpolated the bands from 187 k-points that symmetry leaves distinct, and misses further points near the edges by about 1 meV.", "Each mass is that of one parabolic band with as many holes and the same conductivity or Seebeck coefficient. Those are of the holes alone, and count the undoped crystal's own among them.", "The values without an axis are for grains of all orientations side by side.", "While one sign of carrier conducts, the coefficient depends on how the relaxation time changes with energy, and not on its length. The second set of values has scattering in proportion to the density of states, which in doped crystals missed measurements by more, nearly always falling short, and sometimes had the wrong sign.", "Doping only moves the Fermi level in the static crystal's bands, which is crude at 10²¹ per cm³. Phonon drag and polarons are left out, and whether the crystal can be so doped or so heated isn't calculated.", "The remaining notes are on the crystal's structure and ground state.", "Without spin–orbit coupling, a narrow gap in r²SCAN+rVV10 of a compound of Sb, Te, Hg or Tl can be too wide as well as too narrow."], "caution": "Some of these results are doubtful; see the notes after them.", "structure": {"cell": {"a": 8.507, "c": 7.221}, "sites": [["Tl", "4c", 0, 0.5, 0], ["Cd", "2a", 0, 0, 0], ["Sn", "2b", 0, 0, 0.5], ["Te", "8i", 0.1807, 0.1807, 0.2595]], "relaxed_in": "r²SCAN+rVV10", "starting_structure": "a measured one from the Crystallography Open Database"}, "values": {"net_doping_per_cm3": [1e+18, 1e+19, 1e+20, 1e+21], "seebeck_coefficient_microvolt_per_K": {"300 K": [408, 216, 69, 35], "600 K": [324, 300, 129, 60], "900 K": [-83, 224, 182, 86]}, "seebeck_coefficient_with_scattering_by_density_of_states_microvolt_per_K": {"300 K": [358, 171, 35, -45], "600 K": [327, 246, 75, -44], "900 K": [49, 219, 111, -28]}, "seebeck_coefficient_by_axis_microvolt_per_K": {"a": {"300 K": [406, 214, 65, 24], "600 K": [364, 295, 122, 39], "900 K": [-19, 244, 170, 61]}, "c": {"300 K": [429, 238, 90, 61], "600 K": [107, 333, 168, 107], "900 K": [-257, 134, 241, 139]}}, "conductivity_over_relaxation_time_1e18_per_ohm_m_s": {"300 K": [0.064, 0.63, 5.4, 28], "600 K": [0.071, 0.56, 4.9, 25], "900 K": [0.42, 0.6, 4.2, 23]}, "conductivity_over_relaxation_time_by_axis_1e18_per_ohm_m_s": {"a": {"300 K": [0.086, 0.85, 7.0, 29], "600 K": [0.09, 0.73, 6.3, 26], "900 K": [0.46, 0.74, 5.2, 23]}, "c": {"300 K": [0.018, 0.19, 2.1, 24], "600 K": [0.033, 0.2, 2.2, 23], "900 K": [0.34, 0.33, 2.2, 22]}}, "undoped_seebeck_coefficient_microvolt_per_K": {"300 K": -340, "600 K": -187, "900 K": -137}, "undoped_seebeck_coefficient_with_scattering_by_density_of_states_microvolt_per_K": {"300 K": -288, "600 K": -54, "900 K": 6}, "undoped_seebeck_coefficient_by_axis_microvolt_per_K": {"a": {"300 K": -146, "600 K": -86, "900 K": -74}, "c": {"300 K": -801, "600 K": -442, "900 K": -296}}, "undoped_conductivity_over_relaxation_time_1e18_per_ohm_m_s": {"300 K": 0.00017, "600 K": 0.051, "900 K": 0.43}, "undoped_conductivity_over_relaxation_time_by_axis_1e18_per_ohm_m_s": {"a": {"300 K": 0.00018, "600 K": 0.054, "900 K": 0.46}, "c": {"300 K": 0.00015, "600 K": 0.043, "900 K": 0.36}}, "undoped_carriers_of_each_sign_per_cm3": {"300 K": 900000000000000.0, "600 K": 3.3e+17, "900 K": 3.5e+18}, "fermi_level_below_the_valence_band_top_eV": {"300 K": [-0.06, 0.01, 0.14, 0.45], "600 K": [-0.17, -0.05, 0.11, 0.41], "900 K": [-0.21, -0.13, 0.07, 0.38]}, "conductivity_mass_in_electron_masses": {"300 K": [0.44, 0.45, 0.53, 1.0], "600 K": [0.5, 0.51, 0.57, 1.1], "900 K": [0.6, 0.6, 0.67, 1.2]}, "seebeck_mass_in_electron_masses": {"300 K": [0.51, 0.51, 0.51, 1.2], "600 K": [0.52, 0.52, 0.53, 1.0], "900 K": [0.56, 0.57, 0.6, 1.0]}, "highest_power_factor_over_relaxation_time_1e10_W_per_m_K2_s": {"300 K": 3.4, "600 K": 9.1, "900 K": 17}, "doping_at_that_power_factor_per_cm3": {"300 K": 1e+21, "600 K": 1e+21, "900 K": 1e+21}, "seebeck_coefficient_at_that_power_factor_microvolt_per_K": {"300 K": 35, "600 K": 60, "900 K": 86}, "with_a_coefficient_of_at_least_100_microvolt_per_K": {"highest_power_factor_over_relaxation_time_1e10_W_per_m_K2_s": {"300 K": 3.3, "600 K": 8.2, "900 K": 16}, "doping_at_that_power_factor_per_cm3": {"300 K": 3e+19, "600 K": 7e+19, "900 K": 5e+20}, "seebeck_coefficient_at_that_power_factor_microvolt_per_K": {"300 K": 145, "600 K": 148, "900 K": 101}}, "gap_of_these_bands_eV": 0.48}, "ground_state": {"method": "r²SCAN+rVV10", "program": "dft", "energy_above_hull_meV_per_atom": 0, "magnetic_order": "none"}, "notes_on_the_results": {"notes": ["The undoped crystal's own electrons and holes change the coefficient by 10 μV/K or more up to 10¹⁸ per cm³ at 600 K and up to 10¹⁹ at 900 K, and the second set's often at heavier doping and lower temperature too. Those values, of which some even have their sign reversed, hang on the gap, and on giving electrons and holes the same relaxation time. r²SCAN usually makes a gap too narrow. HSE06 gives these bands a gap of 0.68 eV.", "The bands have a gap of 0.48 eV, against a gap of 0.55 eV without spin–orbit coupling.", "Within 0.3 eV of their top, the valence bands have maxima at the zone-boundary point k = (1, 0, 0) (one valley). Here k is in the reciprocal axes of the conventional cell. Valleys with a barrier of under 15 meV between them count as one.", "The undoped values hang on the gap, and the coefficient above all on the assumption that electrons and holes have the same relaxation time. At 900 K the two sets disagree even in its sign, so the bands alone don't settle it. At 300 K they hold only for a perfect crystal, since a real one's defects can outnumber so few carriers.", "The highest power factor is sought among the dopings of 10¹⁷ to 10²¹ per cm³ that give the coefficient the carriers' own sign, and leave the Fermi level within 0.5 eV of the gap. At 300, 600 and 900 K it is still rising at one of those limits. At 300, 600 and 900 K its coefficient is under 100 μV/K in size, so the carriers' own conduction of heat would leave a poor thermoelectric."]}, "run_times": {"this_property": ["r²SCAN single point, 2 runs (8 atoms): 10 s (32 k-points) and 15 s (144 k-points) on 4 vCPUs (AMD EPYC).", "r²SCAN single point with band energies, 3 runs (8 atoms, 5×5×5 k-mesh): from 13 s (bands at 10 k-points) to 27 s (bands at 59 k-points) on 4 vCPUs (AMD EPYC), summing to 55 s.", "r²SCAN+SOC single point with band energies, 4 runs (8 atoms, 4×4×4 k-mesh): from 17 s (bands at 28 k-points) to 33 s (bands at 82 k-points) on 16 vCPUs (AMD EPYC), summing to 93 s.", "BoltzTraP2, band interpolation and Boltzmann transport (8 atoms, 12 bands, 187 irreducible k-points): 6 s on 4 vCPUs (AMD EPYC).", "BoltzTraP2, band interpolation and search for valleys (8 atoms, 12 bands, 187 irreducible k-points): 4 s on 4 vCPUs (AMD EPYC).", "Together these used 31 vCPU-minutes."]}}